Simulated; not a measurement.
{"material": "amorphous SiO₂/largely crystalline HfO₂ with an oxide layer of 50% Dy and 50% Pa", "family": "dipole layers between amorphous silica and largely crystalline hafnia", "design": {"dopant": "Dy", "codopant": "Pa", "share": 50}, "added_cations_1e14_per_cm2": {"Dy": 3.63, "Pa": 3.63}, "method": "Learned potentials made this structure. NEP89 quenched the two films, and PET-MAD relaxed them, and then, with every mass set to 25 u, melted the middle of the stack at 5000 K, held it at 3200 K for 4.5 ps, cooled it to 1400 K in 9 ps and then to 100 K, and relaxed it. r²SCAN in our DFT code at 500 eV (PAW, Γ point, dipole correction) then relaxed it for up to 12 steps, towards 0.12 eV/Å. Atoms tagged 0 stayed where the potentials put them, and those tagged 2 moved as one body. The undoped stacks' and crystalline oxides' values were calculated beforehand in our DFT code, with the same PAW files. A threshold shift is the vacuum step of a blank, which is the same stack with a layer of HfO₂, less this stack's. The learned potential is poor for open 4f shells, so it melted Y in place of Dy, and only the DFT relaxation tells the two apart. There Dy is trivalent, with its 4f electrons held in the core, so their levels are left out of the gap.", "check_against_measurements": "This method missed its check: for six elements, differences between mean shifts were 0.32 V off, where 0.25 was allowed and predicting no change gives 0.44. That supports a large change's direction, and not its size. The other quantities are unchecked. Measured with Dy alone, in other stacks: about −0.25 V from a 1 nm cap, of which an unknown share reached the interface (Van Elshocht et al., Journal of Vacuum Science and Technology B 27, 209, 2009). No measured shift was compared for Pa.", "limits": "There is no silicon channel, gate metal or fixed charge, and the layer was put at the interface by hand. The potentials have no explicit long-range electrostatics. PET-MAD's energies favour large dipoles more than r²SCAN's do, so it probably exaggerates differences between layers. The slab's free faces can set its gap. The melt's height is fixed by an assumed volume for each oxide, which the added thickness mostly repeats.", "note": "This is one small glass. Its step scatters from glass to glass by 0.6 to 1.2 V, depending on the layer, so only the mean of many is a prediction. A state's shares are as our DFT code divides it among the atoms, and another division would give other shares.", "caution": "Some of these results are doubtful; see the notes after them.", "zero_of_the_shifts": "The blank only adds HfO₂ to HfO₂, which should shift nothing, yet its vacuum step lies 0.26 ± 0.05 V from that of the stack with no layer, for an unknown cause. So the zero of these shifts is unsure by about that much, and those from the blank were mostly more negative than the measured ones. This layer's mean shift is negative from the blank and positive from the stack with no layer, so the calculation doesn't show which way it moves a threshold.", "threshold_shift_of_all_cells_V": {"mean": -0.192, "standard_error": 0.068, "cells": 128, "mean_from_the_stack_with_no_layer": 0.073}, "r2SCAN": {"vacuum_step_hafnia_less_silica_eV": -0.623, "slab_gap_eV": 2.787, "highest_filled_state_shares": {"O": 0.96, "Si": 0.0, "Hf": 0.04, "Dy": 0.0, "Pa": 0.0}, "lowest_empty_state_shares": {"O": 0.1, "Si": 0.0, "Hf": 0.0, "Dy": 0.0, "Pa": 0.89}, "threshold_shift_V": -0.936, "largest_force_left_eV_per_angstrom": 0.063, "dopants": {"Dy": {"effective_coordination_number": 6.23, "oxygen_bond_angstrom": 2.291, "share_of_its_oxygens_on_Si": 0.23, "share_of_its_oxygens_on_Hf": 0.59}, "Pa": {"effective_coordination_number": 4.79, "oxygen_bond_angstrom": 2.144, "share_of_its_oxygens_on_Si": 0.32, "share_of_its_oxygens_on_Hf": 0.37}}, "Si_O_Si_bridges": 43, "oxygens_on_one_Si": 10, "O_O_bonds": 0}, "structure_from_the_learned_potentials": {"cell_angstrom": [10.5, 10.5, 30.0], "elements": "O O Si O O O O Si Si O O Si O O O Si O O Si Si Si O O Si O O O Si O O Si Si O O O O O Si Si O O O Si Si O O Si O O Si O O O O O O O O O Si O Si Si O O O O Si Si O O Si O Hf O Hf O Hf Hf O O Hf Hf O O O O Hf O O O O O O O Hf O Hf O Hf O Hf O O Hf O O Hf O O O Hf O Hf O O O O O Hf O O O Hf O O O O Hf Hf O Hf Hf Hf O O O Hf O O O O O Hf O Dy O Pa O O O O Dy O O O Dy O O O O Dy Pa O O O Pa Pa", "tags": "011101000101001110010010000011001100010010101110111010100001101011110111112211121121222211222112111112122111222222221111121112121221121222211222111111111111111111111111", "positions_angstrom": [[2.293, 9.936, 7.424], [7.713, 0.645, 10.414], [5.851, 8.172, 12.263], [5.595, 6.783, 13.119], [10.026, 10.475, 7.629], [9.635, 8.674, 16.991], [7.614, 9.796, 6.321], [3.198, 8.731, 6.83], [0.568, 2.601, 8.897], [5.053, 4.298, 13.59], [9.346, 1.275, 5.532], [3.853, 1.454, 11.209], [1.461, 1.271, 8.905], [9.196, 4.045, 5.664], [7.572, 5.006, 12.836], [6.587, 6.124, 10.056], [6.72, 9.244, 13.151], [6.15, 9.936, 8.476], [1.002, 10.329, 8.324], [8.598, 4.54, 11.638], [3.392, 6.002, 7.706], [3.493, 7.612, 7.983], [10.189, 4.845, 11.798], [0.441, 7.893, 6.03], [5.853, 1.203, 6.514], [0.282, 7.858, 7.671], [1.754, 5.787, 7.773], [6.083, 5.442, 6.972], [6.453, 7.634, 10.79], [4.974, 0.431, 10.604], [0.398, 6.431, 8.482], [9.341, 2.633, 6.453], [8.046, 5.397, 10.323], [3.78, 2.856, 10.429], [2.081, 8.043, 5.758], [0.166, 2.857, 7.355], [4.703, 9.292, 6.348], [2.974, 4.148, 9.932], [6.062, 10.117, 6.86], [10.09, 9.16, 5.448], [1.365, 8.578, 15.013], [6.029, 2.026, 8.975], [2.108, 1.571, 15.707], [9.2, 10.286, 6.224], [0.92, 9.573, 9.808], [1.47, 3.762, 9.454], [1.053, 10.39, 11.22], [9.614, 5.577, 7.886], [10.167, 0.735, 11.491], [5.955, 5.244, 12.67], [9.664, 2.411, 9.627], [6.267, 6.156, 8.415], [4.365, 8.854, 12.357], [4.55, 5.86, 6.505], [2.39, 0.806, 11.294], [10.116, 6.56, 5.518], [7.469, 5.895, 6.198], [5.995, 3.833, 6.976], [8.076, 2.392, 7.433], [6.266, 0.579, 9.648], [1.56, 0.673, 14.466], [9.087, 5.544, 6.309], [8.96, 1.626, 10.841], [3.85, 4.76, 8.676], [1.274, 9.43, 12.534], [2.502, 5.148, 11.119], [5.612, 5.211, 11.039], [1.0, 5.804, 11.458], [6.465, 2.39, 7.458], [8.399, 2.901, 11.685], [0.518, 6.558, 10.062], [0.822, 9.78, 14.071], [4.941, 9.15, 18.874], [7.994, 2.818, 20.315], [4.59, 0.455, 22.542], [8.082, 1.716, 24.121], [9.735, 3.728, 20.955], [1.257, 8.065, 20.431], [1.078, 8.006, 17.115], [6.328, 2.868, 24.55], [9.273, 4.086, 16.53], [6.341, 0.114, 19.415], [9.828, 4.302, 23.019], [4.545, 4.059, 19.081], [4.589, 5.704, 22.537], [9.834, 0.426, 24.495], [1.078, 0.46, 22.538], [4.584, 6.964, 24.118], [1.095, 3.91, 18.86], [8.396, 6.572, 18.994], [9.837, 8.117, 24.548], [8.085, 8.432, 22.735], [4.586, 8.431, 22.73], [6.423, 4.079, 20.893], [4.304, 9.11, 15.076], [4.582, 1.717, 24.121], [2.894, 8.652, 17.348], [4.57, 7.9, 20.463], [9.051, 0.707, 16.548], [6.194, 5.288, 19.146], [2.687, 1.595, 20.267], [1.079, 1.717, 24.12], [3.737, 1.676, 15.505], [1.078, 3.184, 22.728], [1.081, 6.968, 24.115], [10.209, 1.401, 19.684], [1.24, 6.777, 18.846], [0.747, 4.288, 16.909], [6.338, 0.426, 24.493], [4.581, 3.178, 22.726], [2.831, 5.675, 24.48], [9.834, 9.554, 23.022], [8.077, 5.71, 22.538], [2.83, 4.298, 23.016], [8.079, 3.183, 22.73], [1.073, 5.708, 22.535], [1.655, 3.153, 15.495], [5.8, 3.494, 16.311], [6.334, 1.589, 20.796], [9.59, 0.01, 18.332], [2.871, 9.303, 20.772], [2.832, 8.114, 24.546], [2.765, 4.029, 20.912], [4.49, 2.558, 20.417], [8.092, 9.395, 19.139], [6.332, 5.675, 24.494], [9.866, 8.472, 21.005], [6.332, 8.116, 24.552], [2.789, 5.32, 19.289], [6.337, 9.55, 23.024], [8.089, 0.459, 22.54], [0.985, 2.705, 20.477], [8.009, 7.916, 20.496], [6.33, 4.301, 23.021], [7.823, 1.358, 18.7], [9.829, 2.868, 24.548], [2.832, 0.425, 24.489], [8.083, 6.964, 24.122], [2.83, 2.866, 24.546], [6.342, 9.238, 20.972], [4.422, 6.567, 18.831], [1.084, 8.434, 22.724], [9.828, 5.676, 24.49], [2.835, 9.55, 23.021], [9.724, 9.963, 14.044], [7.718, 2.53, 16.762], [7.616, 3.888, 18.668], [8.519, 6.449, 16.854], [2.854, 6.798, 20.777], [0.341, 6.194, 16.451], [8.365, 7.231, 15.047], [4.403, 1.704, 12.711], [2.952, 0.002, 18.662], [6.704, 0.842, 15.088], [2.774, 4.879, 17.209], [3.883, 6.29, 15.288], [4.836, 7.759, 16.893], [6.292, 6.77, 20.54], [6.801, 8.835, 16.601], [1.368, 6.692, 12.708], [4.798, 1.282, 18.805], [3.03, 7.581, 13.674], [8.106, 9.512, 15.241], [0.836, 9.38, 18.843], [6.423, 6.055, 17.184], [1.655, 1.037, 17.149], [4.939, 0.204, 14.064], [4.121, 4.192, 15.568]]}, "structure_after_r2SCAN": {"cell_angstrom": [10.5, 10.5, 30.0], "elements": "O O Si O O O O Si Si O O Si O O O Si O O Si Si Si O O Si O O O Si O O Si Si O O O O O Si Si O O O Si Si O O Si O O Si O O O O O O O O O Si O Si Si O O O O Si Si O O Si O Hf O Hf O Hf Hf O O Hf Hf O O O O Hf O O O O O O O Hf O Hf O Hf O Hf O O Hf O O Hf O O O Hf O Hf O O O O O Hf O O O Hf O O O O Hf Hf O Hf Hf Hf O O O Hf O O O O O Hf O Dy O Pa O O O O Dy O O O Dy O O O O Dy Pa O O O Pa Pa", "tags": "011101000101001110010010000011001100010010101110111010100001101011110111112211121121222211222112111112122111222222221111121112121221121222211222111111111111111111111111", "positions_angstrom": [[2.293, 9.936, 7.424], [7.692, 0.583, 10.392], [5.729, 7.999, 12.196], [5.398, 6.602, 13.018], [10.026, 10.475, 7.629], [9.314, 8.113, 16.837], [7.614, 9.796, 6.321], [3.198, 8.731, 6.83], [0.568, 2.601, 8.897], [4.933, 4.111, 13.46], [9.346, 1.275, 5.532], [3.788, 1.378, 11.22], [1.461, 1.271, 8.905], [9.196, 4.045, 5.664], [7.461, 4.895, 12.746], [6.554, 6.008, 10.028], [6.599, 8.998, 13.144], [6.15, 9.936, 8.476], [1.002, 10.329, 8.324], [8.527, 4.407, 11.588], [3.392, 6.002, 7.706], [3.493, 7.612, 7.983], [10.123, 4.69, 11.707], [0.441, 7.893, 6.03], [5.853, 1.203, 6.514], [0.282, 7.858, 7.671], [1.754, 5.787, 7.773], [6.083, 5.442, 6.972], [6.411, 7.493, 10.775], [4.932, 0.406, 10.569], [0.398, 6.431, 8.482], [9.341, 2.633, 6.453], [7.988, 5.242, 10.262], [3.699, 2.805, 10.475], [2.081, 8.043, 5.758], [0.166, 2.857, 7.355], [4.703, 9.292, 6.348], [2.972, 4.131, 9.939], [6.062, 10.117, 6.86], [10.09, 9.16, 5.448], [1.188, 8.189, 14.883], [6.029, 2.026, 8.975], [1.918, 1.184, 15.566], [9.2, 10.286, 6.224], [0.904, 9.522, 9.756], [1.466, 3.771, 9.441], [1.008, 10.268, 11.2], [9.614, 5.577, 7.886], [10.134, 0.628, 11.479], [5.839, 5.077, 12.576], [9.675, 2.372, 9.65], [6.267, 6.156, 8.415], [4.263, 8.714, 12.256], [4.55, 5.86, 6.505], [2.34, 0.684, 11.305], [10.116, 6.56, 5.518], [7.469, 5.895, 6.198], [5.995, 3.833, 6.976], [8.076, 2.392, 7.433], [6.24, 0.572, 9.644], [1.322, 0.284, 14.361], [9.087, 5.544, 6.309], [8.951, 1.54, 10.827], [3.85, 4.76, 8.676], [1.17, 9.175, 12.402], [2.48, 5.141, 11.123], [5.539, 5.069, 10.94], [0.911, 5.695, 11.436], [6.465, 2.39, 7.458], [8.346, 2.774, 11.698], [0.482, 6.518, 10.067], [0.63, 9.376, 13.941], [4.618, 8.678, 18.717], [7.65, 2.336, 20.142], [4.258, -0.095, 22.348], [7.75, 1.167, 23.927], [9.409, 3.204, 20.746], [0.943, 7.555, 20.237], [0.811, 7.525, 16.923], [5.996, 2.318, 24.356], [9.012, 3.635, 16.386], [6.039, -0.385, 19.246], [9.496, 3.752, 22.825], [4.23, 3.573, 18.863], [4.258, 5.155, 22.343], [9.503, -0.124, 24.302], [0.747, -0.09, 22.344], [4.252, 6.414, 23.925], [0.829, 3.424, 18.646], [8.078, 6.064, 18.844], [9.506, 7.568, 24.354], [7.754, 7.883, 22.541], [4.255, 7.882, 22.536], [6.075, 3.572, 20.691], [4.064, 8.818, 14.95], [4.251, 1.167, 23.928], [2.617, 8.164, 17.187], [4.243, 7.4, 20.29], [8.87, 0.22, 16.444], [5.868, 4.814, 18.963], [2.391, 1.099, 20.108], [0.748, 1.168, 23.926], [3.548, 1.272, 15.377], [0.747, 2.634, 22.535], [0.75, 6.418, 23.921], [9.984, 0.859, 19.509], [0.954, 6.285, 18.644], [0.522, 3.813, 16.699], [6.007, -0.123, 24.299], [4.25, 2.629, 22.533], [2.5, 5.125, 24.287], [9.503, 9.004, 22.828], [7.746, 5.16, 22.344], [2.499, 3.748, 22.822], [7.748, 2.633, 22.537], [0.742, 5.158, 22.341], [1.477, 2.754, 15.274], [5.584, 3.079, 16.073], [6.016, 1.08, 20.63], [9.29, -0.521, 18.241], [2.546, 8.784, 20.572], [2.5, 7.565, 24.353], [2.456, 3.53, 20.71], [4.181, 2.072, 20.22], [7.773, 8.884, 19.009], [6.001, 5.125, 24.3], [9.553, 7.977, 20.793], [6.0, 7.567, 24.358], [2.493, 4.836, 19.095], [6.006, 9.0, 22.83], [7.758, -0.09, 22.346], [0.691, 2.223, 20.281], [7.684, 7.395, 20.34], [5.999, 3.752, 22.827], [7.551, 0.863, 18.563], [9.498, 2.319, 24.354], [2.5, -0.124, 24.295], [7.752, 6.415, 23.929], [2.499, 2.316, 24.352], [6.006, 8.722, 20.785], [4.12, 6.094, 18.64], [0.753, 7.884, 22.531], [9.497, 5.126, 24.297], [2.504, 9.0, 22.828], [9.531, 9.459, 13.909], [7.476, 2.039, 16.628], [7.284, 3.398, 18.475], [8.26, 5.878, 16.716], [2.535, 6.277, 20.596], [0.047, 5.714, 16.269], [7.911, 6.805, 14.994], [4.314, 1.53, 12.74], [2.656, -0.477, 18.516], [6.569, 0.524, 14.993], [2.502, 4.479, 16.978], [3.695, 5.942, 15.148], [4.614, 7.417, 16.76], [5.957, 6.262, 20.379], [6.485, 8.647, 16.505], [1.177, 6.491, 12.761], [4.504, 0.801, 18.626], [2.974, 7.309, 13.561], [7.916, 9.079, 15.166], [0.55, 8.876, 18.63], [6.141, 5.637, 17.011], [1.479, 0.697, 17.018], [4.805, -0.058, 14.032], [3.937, 3.875, 15.404]]}, "notes_on_the_results": {"known_limit": "Where our DFT code holds a lanthanide's 4f shell in the core, it uses pslibrary's PAW files with an added f projector. That projector was set by agreement with VASP, so a repeat in VASP isn't wholly independent. "}, "run_times": ["melt and quench of 2 cells with the learned potential PET-MAD, 64 runs (168 atoms): 2,068 to 5,717 s each on 4 vCPUs (AMD EPYC, Intel Xeon).", "r²SCAN relaxation in our DFT code, 128 runs (168 atoms): 324 to 1,745 s each on 16 vCPUs (AMD EPYC, Intel Xeon).", "HSE06 single point in our DFT code, 4 runs (168 atoms): 558 to 1,203 s each on 16 vCPUs (AMD EPYC, Intel Xeon)."]}